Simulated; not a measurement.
{"formula": "C13H5F5O2", "space_group": "P2_1", "property": "effective masses", "method": {"name": "r²SCAN+rVV10 without spin–orbit coupling or phonons, as the bare bands' conductivity masses, averaged over each edge's carriers at 300 K", "program": "The DFT code and BoltzTraP2 26.3.1"}, "notes": ["A carrier's mass is the harmonic mean over directions.", "The distance to the next band is the least at one k-point, among the states within 0.1 eV of the edge.", "A density-of-states mass gives the effective density of states at 300 K, and can lie under the conductivity mass where a band isn't parabolic.", "Values are capped at 50 mₑ. A heavier mass is only rough, and the interpolation's noise can make it far too light.", "Coordinates of k are in the reciprocal axes of the conventional cell.", "The remaining notes are on the crystal's structure and ground state.", "In a crystal of molecules, the gap in r²SCAN+rVV10 was typically 35 to 45% narrower than by G₀W₀ in our tests."], "caution": "The crystal's structure or ground state is in some doubt; see the notes after the results.", "structure": {"cell": {"a": 6.526, "b": 4.541, "c": 17.678, "beta": 94.03}, "sites": [["C", "2a", 0.0298, 0.0116, 0.3132], ["C", "2a", 0.0046, 0.7281, 0.6342], ["C", "2a", 0.1536, 0.3132, 0.4177], ["C", "2a", 0.1325, 0.8197, 0.0503], ["C", "2a", 0.2203, 0.8719, 0.3089], ["C", "2a", 0.2417, 0.6517, 0.2511], ["C", "2a", 0.2889, 0, 0.0875], ["C", "2a", 0.3452, 0.1825, 0.4153], ["C", "2a", 0.3755, 0.9648, 0.3625], ["C", "2a", 0.4176, 0.5287, 0.23], ["C", "2a", 0.4216, 0.314, 0.1714], ["C", "2a", 0.4162, 0.6945, 0.8644], ["C", "2a", 0.4981, -0.006, 0.0818], ["H", "2a", 0.0991, 0.589, 0.22], ["H", "2a", 0.1896, 0.6778, 0.0057], ["H", "2a", 0.2558, 0.7468, 0.8531], ["H", "2a", 0.4206, 0.3541, 0.9553], ["H", "2a", 0.4334, 0.0926, 0.7446], ["O", "2a", 0.0476, 0.3099, 0.9342], ["O", "2a", 0.2411, 0.1964, 0.1421], ["F", "2a", 0.1225, 0.5237, 0.4678], ["F", "2a", 0.1256, 0.4409, 0.7367], ["F", "2a", 0.1855, 0.8639, 0.6347], ["F", "2a", 0.4992, 0.2683, 0.4632], ["F", "2a", 0.439, 0.34, 0.6352]], "relaxed_in": "r²SCAN+rVV10", "starting_structure": "a measured one from the Crystallography Open Database"}, "values": {"electron_mass_mₑ": 16, "electron_masses_by_direction_mₑ": {"at 2° from a": 10, "along b": 12, "at 2° from the normal to the ab plane": "over 50"}, "electron_density_of_states_mass_mₑ": 12, "effective_density_of_conduction_states_at_300_K_per_cm3": 1.1e+21, "conduction_bottom_at": "zone-boundary point k = (0, 0.5, 0.5)", "distance_to_the_next_conduction_band_eV": 0.0, "hole_mass_mₑ": 10, "hole_masses_by_direction_mₑ": {"along b": 3.4, "at 17° from a": "over 50", "at 17° from the normal to the ab plane": "over 50"}, "hole_density_of_states_mass_mₑ": 13, "effective_density_of_valence_states_at_300_K_per_cm3": 1.2e+21, "valence_top_at": "near k = (0.02, 0.47, 0.08)", "distance_to_the_next_valence_band_eV": 0.0}, "ground_state": {"method": "r²SCAN+rVV10", "program": "dft", "energy_above_hull_meV_per_atom": 378, "magnetic_order": "none"}, "notes_on_the_results": {"notes": ["The conduction band comes within 0.02 eV of its bottom at a point near k = (0.02, 0.47, 0.08) too.", "Electrons, whose edge lies at the zone-boundary point k = (0, 0.5, 0.5): 10.3 mₑ at 2° from a, 12.1 along b and 120 at 2° from the normal to the ab plane, with a harmonic mean of 15.9. Their band comes within 0.02 eV of that edge at a point near k = (0.02, 0.47, 0.08), where the gap counts as direct. Their density-of-states mass, with all bands and valleys, is 12.2 mₑ. Two bands meet at the edge, to within 5 meV.", "Holes, whose edge lies at a point near k = (0.02, 0.47, 0.08): 3.44 mₑ along b, 160 at 17° from a and 310 at 17° from the normal to the ab plane, with a harmonic mean of 10.0. Their density-of-states mass, with all bands and valleys, is 13.0 mₑ. At the edge's own wavevector, the next band lies 0.01 eV lower. Among the states within 0.1 eV of the edge, that vertical distance falls to zero.", "The remaining notes are on the crystal's structure and ground state.", "The crystal's relaxation moved far from the starting structure.", "Its volume ends 10% smaller than in the measured structure from which it began. The calculation leaves out thermal and zero-point expansion."], "on_the_method": {"known_error": "We have no test on crystals of molecules or on bands as narrow as its electrons' and holes', whose masses depend strongly on the functional, and whose real carriers often hop as small polarons."}}, "run_times": {"this_property": ["r²SCAN+rVV10 single point with band energies, 6 runs (50 atoms, 18 k-points): from 10 s (bands at 2 k-points) to 6.4 min (bands at 320 k-points) on 16 vCPUs (Intel Xeon), summing to 10 min.", "BoltzTraP2, band interpolation and Boltzmann transport (50 atoms, 4 bands, 153 irreducible k-points): 3 s on 4 vCPUs (AMD EPYC).", "Together these used 2.8 vCPU-hours."]}}